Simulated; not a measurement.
{"formula": "Ge7Si9", "space_group": "P1", "property": "relaxed structure and formation energy", "method": {"name": "r²SCAN", "program": "dft", "known_error": "On alloys and other crystals with few anions or none in our tests, it missed measured formation enthalpies by 0.05 eV per atom and volumes by 1.5% on average. Its competing phases and elements may have used any of our builds. Put on one zero, their energies agreed within 0.13 meV per atom in nine of ten, but about one magnetic run in fifty ended in another state."}, "notes": ["A learned potential took the relaxation's first steps, and DFT finished it. No distortion of lower symmetry was looked for, except any that an order of spins or orbitals brings, so the crystal may be unstable against one.", "The hull is built from a list of measured and predicted phases of these elements, in the same method. Most of those were relaxed by a learned potential and then loosely by DFT, which in a few left the potential's cell as it was.", "A label such as Ge1 counts that element's sites, in the structure's order.", "The formation energy is relative to diamond Ge and diamond Si.", "Our list of phases has no other structure of this formula, so none was compared."], "caution": "Some of these results are doubtful; see the notes after them.", "structure": {"cell": {"a": 7.827, "b": 7.831, "c": 11.07, "alpha": 90, "beta": 89.99, "gamma": 90}, "sites": [["Ge", "1a", 0, 0, 0], ["Ge", "1a", 0.0003, 0.4942, 0.4994], ["Ge", "1a", 0.2482, 0.494, 0.1236], ["Ge", "1a", 0.2503, 0.7521, 0.2481], ["Ge", "1a", 0.252, 0.4981, 0.6296], ["Ge", "1a", 0.4953, 0.2483, 0.3771], ["Ge", "1a", 0.4953, 0.7504, 0.8791], ["Ge", "1a", 0.4992, 0.7494, 0.3796], ["Ge", "1a", 0.7463, 0.4941, 0.627], ["Ge", "1a", 0.748, 0.7494, 0.2465], ["Ge", "1a", 0.75, 0.0039, 0.6256], ["Ge", "1a", 0.7519, 0.2483, 0.249], ["Ge", "1a", 0.7519, 0.7495, 0.7528], ["Ge", "1a", 0.9991, 0.7532, 0.3768], ["Si", "1a", 0.0028, 0.0035, 0.502], ["Si", "1a", 0.0027, 0.2447, 0.3744], ["Si", "1a", 0.0027, 0.7469, 0.8764], ["Si", "1a", 0.2466, 0.2457, 0.2506], ["Si", "1a", 0.2465, 0.752, 0.7517], ["Si", "1a", 0.2483, 0.0001, 0.6282], ["Si", "1a", 0.2499, 0.246, 0.7538], ["Si", "1a", 0.2518, 0.0035, 0.1251], ["Si", "1a", 0.4957, 0, 0.5045], ["Si", "1a", 0.4984, 0.0037, 0.0024], ["Si", "1a", 0.498, 0.4978, 0.5021], ["Si", "1a", 0.4991, 0.2478, 0.8766], ["Si", "1a", 0.5008, 0.4945, 1.0001], ["Si", "1a", 0.7465, 0, 0.1228], ["Si", "1a", 0.7483, 0.2483, 0.7551], ["Si", "1a", 0.7499, 0.4978, 0.1213], ["Si", "1a", 0.9975, 0.498, 0.9975], ["Si", "1a", 0.9992, 0.2511, 0.8742]], "relaxed_in": "r²SCAN", "before_relaxation": {"source": "a calculated one from the Open Quantum Materials Database", "space_group": "P1", "cell": {"a": 7.887, "b": 7.89, "c": 11.16, "alpha": 90, "beta": 89.99, "gamma": 90}, "sites": [["Ge", "1a", 0, 0, 0], ["Ge", "1a", 0.0004, 0.4934, 0.4994], ["Ge", "1a", 0.2483, 0.4934, 0.1234], ["Ge", "1a", 0.2502, 0.7529, 0.2478], ["Ge", "1a", 0.2528, 0.4981, 0.6296], ["Ge", "1a", 0.4946, 0.2485, 0.3769], ["Ge", "1a", 0.4946, 0.7504, 0.879], ["Ge", "1a", 0.4993, 0.7494, 0.3797], ["Ge", "1a", 0.7455, 0.4933, 0.627], ["Ge", "1a", 0.7482, 0.7496, 0.2461], ["Ge", "1a", 0.75, 0.0047, 0.625], ["Ge", "1a", 0.7527, 0.2483, 0.2489], ["Ge", "1a", 0.7528, 0.7497, 0.7528], ["Ge", "1a", 0.9991, 0.754, 0.3772], ["Si", "1a", 0.0034, 0.0045, 0.502], ["Si", "1a", 0.0036, 0.244, 0.3743], ["Si", "1a", 0.0037, 0.7462, 0.8766], ["Si", "1a", 0.2459, 0.2451, 0.2505], ["Si", "1a", 0.2457, 0.7526, 0.7511], ["Si", "1a", 0.2482, 0.0001, 0.6277], ["Si", "1a", 0.25, 0.2453, 0.7537], ["Si", "1a", 0.2526, 0.0045, 0.1249], ["Si", "1a", 0.495, 0, 0.5043], ["Si", "1a", 0.4984, 0.0044, 0.0023], ["Si", "1a", 0.498, 0.4979, 0.5017], ["Si", "1a", 0.4992, 0.2475, 0.8763], ["Si", "1a", 0.5015, 0.4936, 0.9998], ["Si", "1a", 0.7457, 0.0001, 0.1225], ["Si", "1a", 0.7483, 0.2482, 0.7555], ["Si", "1a", 0.7501, 0.4978, 0.1208], ["Si", "1a", 0.997, 0.4979, 0.9974], ["Si", "1a", 0.9992, 0.2518, 0.8739]]}}, "values": {"formation_energy_eV_per_atom": 0.009, "energy_above_hull_meV_per_atom": 9, "cohesive_energy_eV_per_atom": 4.31, "band_gap_eV": 0.68, "gap_is_direct": false, "least_direct_gap_eV": 0.73, "density_g_per_cm3": 3.73, "volume_Å3_per_atom": 21.2, "magnetic_order": "none", "dimensions_of_bonding": 3, "is_polar": true, "nearest_neighbours_Å": {"Si–Si": 2.35, "Ge–Si": 2.39}, "neighbours": {"Ge1": "4 Si at 2.41 Å [tetrahedron]", "Ge2, Ge4, Ge13 and Ge14": "1 Si at 2.39 to 2.40 Å and 3 Ge at 2.43 to 2.45 Å", "Ge3, Ge5, Ge6, Ge7, Ge11 and Ge12": "3 Si at 2.39 to 2.41 Å and 1 Ge at 2.44 to 2.46 Å", "Ge8, Ge9 and Ge10": "2 Si at 2.39 to 2.41 Å and 2 Ge at 2.43 to 2.44 Å", "Si1, Si2, Si3, Si4, Si5, Si8, Si13, Si15 and Si16": "2 Si at 2.35 to 2.38 Å and 2 Ge at 2.39 to 2.41 Å", "Si6 and Si12": "4 Si at 2.36 to 2.38 Å [tetrahedron]", "Si7, Si10, Si17 and Si18": "3 Si at 2.36 to 2.38 Å and 1 Ge at 2.41 Å", "Si9 and Si14": "1 Si at 2.36 to 2.37 Å and 3 Ge at 2.39 to 2.41 Å", "Si11": "4 Ge at 2.39 Å [tetrahedron]"}, "lowest_mixture_of_other_formulas": [{"formula": "Si", "share_of_atoms": 0.562}, {"formula": "Ge", "share_of_atoms": 0.438}], "energy_above_that_mixture_meV_per_atom": 9}, "notes_on_the_results": {"notes": ["With a gap as narrow as this crystal's, r²SCAN can put the wrong valley lowest, as it does in Ge.", "No moments survive from a start with parallel spins.", "The band gap is indirect, from Γ to the zone-boundary point k = (0, 0, 0.5). At their nearest, the two edges' k-points lie 0.28 Å⁻¹ apart. The least direct gap lies at Γ. Here k is in the reciprocal axes of the conventional cell.", "At its size, the gap in r²SCAN is typically 20 to 40% too narrow, by our tests, and can be under half the real one."]}, "run_times": {"relaxation_and_ground_state": ["The learned potential PET-MAD, first guess at the structure, which DFT may not use (32 atoms): 10 s on 4 vCPUs (AMD EPYC).", "r²SCAN single point, 2 runs (32 atoms): 23 s (18 k-points, spin-polarised) and 34 s (64 k-points) on 16 vCPUs (AMD EPYC).", "r²SCAN relaxation (32 atoms, 36 k-points, 5 steps): 38 s on 16 vCPUs (AMD EPYC).", "r²SCAN single point with band energies, 2 runs (32 atoms, 36 k-points): 38 s (bands at 37 k-points) and 96 s (bands at 130 k-points) on 16 vCPUs (AMD EPYC).", "Together these used 62 vCPU-minutes."]}}